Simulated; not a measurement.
{"formula": "YbAl2Cl8", "space_group": "I4_1/acd", "property": "effective masses", "method": {"name": "r²SCAN+rVV10 without spin–orbit coupling or phonons, as the bare bands' conductivity masses, averaged over each edge's carriers at 300 K", "program": "The DFT code and BoltzTraP2 26.3.1"}, "notes": ["A carrier's mass is the harmonic mean over directions.", "The distance to the next band is the least at one k-point, among the states within 0.1 eV of the edge.", "Spin–orbit coupling on its heavy atoms can change the masses markedly.", "Spin–orbit coupling splits a degenerate valence top, and can make the holes' density-of-states mass lighter.", "Values are capped at 50 mₑ. A heavier mass is only rough, and the interpolation's noise can make it far too light.", "Coordinates of k are in the reciprocal axes of the conventional cell.", "The remaining notes are on the crystal's structure and ground state.", "A real form can lie above another if it is made at high pressure or temperature. DFT can also misrank two forms, as r²SCAN puts rutile above anatase, and hcp Co above bcc.", "r²SCAN binds trivalent Yb too weakly, by about 0.6 eV for each Yb atom beyond its usual error, and divalent YbCl₂ by 0.4, in our tests against measurement.", "r²SCAN puts ytterbium's filled 4f states too high, so the real gap may be much wider than r²SCAN's.", "With spin–orbit coupling a gap in r²SCAN+rVV10 is usually too narrow, so it needn't be nearer the real one than the gap without."], "caution": "Some of these results are doubtful; see the notes after them.", "values": {"electron_mass_mₑ": 0.46, "electron_masses_by_direction_mₑ": {"in the ab plane": 0.45, "along c": 0.47}, "electron_density_of_states_mass_mₑ": 0.45, "effective_density_of_conduction_states_at_300_K_per_cm3": 7.5e+18, "conduction_bottom_at": "Γ", "distance_to_the_next_conduction_band_eV": 0.68, "hole_mass_mₑ": "over 50", "hole_masses_by_direction_mₑ": {"in the ab plane": "over 50", "along c": "over 50"}, "hole_density_of_states_mass_mₑ": "over 50", "valence_top_at": "zone-boundary point k = (0, 0, 1)", "distance_to_the_next_valence_band_eV": 0.0}, "structure": {"origin_choice": 2, "cell": {"a": 11.254, "c": 19.434}, "sites": [["Yb", "8a", 0, 0.25, 0.375], ["Al", "16e", 0.0243, 0, 0.25], ["Cl", "32g", 0.0873, 0.0281, 0.8385], ["Cl", "32g", 0.0906, 0.1231, 0.0055]], "relaxed_in": "r²SCAN+rVV10", "starting_structure": "a calculated one from the Materials Project"}, "ground_state": {"method": "r²SCAN+rVV10", "program": "dft", "energy_above_hull_meV_per_atom": 28, "magnetic_order": "none"}, "notes_on_the_results": {"notes": ["The valence band comes within 0.02 eV of its top at Γ too.", "Holes, whose edge lies at the zone-boundary point k = (0, 0, 1): 8700 mₑ in the ab plane and 12000 along c, with a harmonic mean of 9700. Their band comes within 0.02 eV of that edge at Γ, where the gap counts as direct. Their density-of-states mass, with all bands and valleys, is 110 mₑ. Four bands meet at the edge, to within 5 meV.", "The gap of these bands, 1.52 eV, is well under HSE06's, 3.86, so their edges may be other states than the real ones, or have other shapes.", "A check of the slopes at some points suggests that the interpolation makes the holes about 9% too heavy.", "r²SCAN+rVV10 puts ytterbium's filled 4f states too high, so the holes here may be theirs where a real crystal's aren't.", "The remaining notes are on the crystal's structure and ground state.", "Another structure of this formula, one built by analogy with a form of EuAl₂Cl₈, in space group P2/c, lies 9 meV per atom below the crystal.", "The ground state's band edges weren't searched for again with spin–orbit coupling, so its gap with that may be too wide."], "on_the_method": {"known_error": "We have no test on bands as narrow as its holes', whose masses depend strongly on the functional, and whose real carriers often hop as small polarons."}}, "run_times": {"this_property": ["r²SCAN+rVV10 single point with band energies, 6 runs (44 atoms, 2×2×2 k-mesh): from 10 s (bands at 1 k-point) to 2.6 min (bands at 320 k-points) on 16 vCPUs (AMD EPYC), summing to 7.4 min.", "BoltzTraP2, band interpolation and Boltzmann transport (44 atoms, 29 bands, 100 irreducible k-points): 6 s on 4 vCPUs (AMD EPYC).", "Together these used 2.0 vCPU-hours."]}}